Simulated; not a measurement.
{"formula": "K3Ta2AsSe11", "space_group": "Cc", "property": "the gap and the moments in HISS, a hybrid with two range separations", "method": {"name": "a middle-range hybrid, starting from the crystal as relaxed in r²SCAN+rVV10", "program": "dft", "run_in": "HISS", "in_general": "HISS has exact exchange only at middle range (Lucero et al., 2012). Spin–orbit coupling and zero-point motion are left out. Allowing for those, in our tests it usually beat HSE06 in main-group semiconductors above 1.5 eV (tetrahedral ones mostly within 0.3), copper and silver halides, and wide-gap ionic crystals, though there it stays too narrow. Narrower gaps were too wide, and transition-metal oxides' by up to 3 eV. The DFT code gives the levels and the moments, and our own scripts find the band edges among them.", "caveats": ["The authors of HISS fitted its three parameters partly to the band gaps of a small set of solids, and this crystal may have been among them."]}, "notes": ["The DFT code calculated the crystal as relaxed in r²SCAN+rVV10, with no atom moved, in HISS, which has exact exchange only at middle range, on PBE: at most 36%, where two electrons are 0.8 Å apart, and none where they meet or are far apart."], "values": {"band_gap_by_HISS_in_eV": 2.27, "excess_of_the_least_direct_gap_over_the_band_gap_by_HISS_in_eV": 0.05}, "structure": {"cell": {"a": 14.902, "b": 12.882, "c": 9.946, "beta": 100.61}, "sites": [["K", "4a", 0, 0.0674, 0], ["K", "4a", 0.1174, 0.417, 0.7547], ["K", "4a", 0.2431, 0.0751, 0.6626], ["Ta", "4a", 0.1988, 0.2286, 0.2728], ["Ta", "4a", 0.3832, 0.2921, 0.0878], ["As", "4a", 0.4604, 0.1495, 0.8173], ["Se", "4a", 0.0372, 0.1703, 0.6742], ["Se", "4a", 0.087, 0.3117, 0.0724], ["Se", "4a", 0.1174, 0.3497, 0.4268], ["Se", "4a", 0.1271, 0.076, 0.3299], ["Se", "4a", 0.2031, 0.2019, 0.0127], ["Se", "4a", 0.2986, 0.4656, 0.0264], ["Se", "4a", 0.3078, 0.4062, 0.2521], ["Se", "4a", 0.332, 0.248, 0.4838], ["Se", "4a", 0.3683, 0.1554, 0.2945], ["Se", "4a", 0.3915, 0.3159, 0.8284], ["Se", "4a", 0.395, 0.0922, 0.0123]], "relaxed_in": "r²SCAN+rVV10", "starting_structure": "a measured one from the Crystallography Open Database"}, "notes_on_the_results": {"notes": ["Band gap (HISS): 2.27 eV, indirect, from a point near k = (0.44, 0, 0.27) to a point near k = (0.85, 0, −0.58). At their nearest, the two edges' k-points lie 0.21 Å⁻¹ apart. The least direct gap is 2.32 eV, at a point near k = (0.73, 0.07, −0.58). r²SCAN+rVV10's own gap is 1.45 eV, from a point near k = (0, 0.65, 0) to a point near k = (0.85, 0, −0.58), and its least direct gap is 1.50 eV. Here k is in the reciprocal axes of the conventional cell."]}, "run_times": {"this_calculation": ["HISS single point with band energies (34 atoms, 9 k-points, bands at 8 k-points): 10 min on 32 vCPUs (AMD EPYC)."]}}